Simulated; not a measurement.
{"property": "core-level binding energies and their shifts (XPS)", "surface": "dried amorphous SiO₂, with strained, exposed Si and 1.4 free OH per nm²", "species": "EtCOOH (propionic acid), adsorbed whole. 1 of its O is bonded to 1 Si of the surface. It donates 1 hydrogen bond.", "structure_from": "r²SCAN+rVV10 in our DFT code relaxed it, after a search with a learned potential. It's the lowest structure found in which the adsorbate stays whole, but the search also met a lower product of a reaction.", "series": ["Core levels after adsorption of the carboxylic acids, RCOOH, on dried amorphous SiO₂, with strained, exposed Si and 1.4 free OH per nm², changing the group R", "Core levels after adsorption of ethyl compounds, EtX, on dried amorphous SiO₂, with strained, exposed Si and 1.4 free OH per nm², changing the head group X", "Core levels after adsorption of EtCOOH on amorphous SiO₂, changing how the surface is ended"], "slab": "The slab was cut from a glass that the learned potential PET-MAD-S 1.6 quenched from the melt, and that r²SCAN+rVV10 relaxed to zero stress. Its lower part is held, and the cut bonds there are capped with H or OH. That potential chose which silanols to condense, and annealed the top, and r²SCAN+rVV10 then chose among several forms. Here its cell has 60 O, 29 Si, 14 H and 3 C in all, on 1.45 nm², which makes 0.69 of the added species per nm². This is one patch of 1.5 nm² of one glass, whose sites differ from each other and from other patches'. It has strained small rings, and hollows about 5 Å deep. Its two silanols are a vicinal pair, with no hydrogen bond. One top Si is strongly flattened, and may be unusually reactive. The clean face is metastable, as a rearranged form of a slab of 95 atoms lies about 2.4 eV lower in r²SCAN+rVV10.", "definition": "A binding energy is the energy that takes one electron out of that atom's core shell, with the other electrons relaxed and the nuclei held, as in the main line of an X-ray photoelectron spectrum (XPS). It counts from the clean face's vacuum level, with the substrate's own lines held where they are on the clean face, as spectra are aligned in practice. A measured spectrum counts from the sample's Fermi level, and so lies several eV lower, so it's the distances between the lines here, the substrate's included, that compare with one. A shift is this line less the other, so that a positive one is a higher binding energy. Its initial-state part is the change in the depth of the shell's Kohn–Sham level without a hole, and its final-state part is the rest, which is negative where the hole is better screened. Satellites, multiplets and vibrations are left out.", "method": "Plane-wave PAW DFT in VASP 6.6.1, in r²SCAN, HSE06 and PBEsol, all on that one structure, with a cutoff of 450 eV, real-space projectors, Gaussian smearing of 0.05 eV, the Γ point, and the Coulomb kernel cut off across the vacuum. The PAW files are O, Si_GW, H and C. Each energy is the difference of two self-consistent total energies, with and without the hole (ΔSCF). The hole is spherical and has no spin, and the rest of the core is frozen. The runs have no spin. The electron leaves the slab. Our own classical correction turns the thin slab, with a hole in every cell, into a thick solid with one hole. It treats the hole as a charge in a layered dielectric (after Komsa and Pasquarello, Phys. Rev. Lett. 110, 095505, 2013), whose permittivity is the slab's own answer to a field in r²SCAN. With a hole the bands' fillings are held, with few or no empty bands, so VASP's warnings of too few bands and of their order are expected. The energy is minimised until a step gains under 3 meV, or for at most 16 steps (twice, if those still gain over 30), in PBEsol from the ground state's orbitals, and then in each other functional from the last one's. That aims at the state which grows out of the ground state, though where the hole pulls an empty level down, electrons can drift into it. Charges are Bader's, from critic2, and count the hole's own. They're only a rough guide to a shift, since a hole makes its atom's basin swell, and the border between two atoms of one element moves easily. So a species' gain of Bader electrons overstates what the hole draws from the slab, most of all where its atom is bonded to the surface. A bond here is a distance within about 0.4 Å of the sum of two covalent radii.", "scale": "The calculation gives only differences, so each functional is made to match one measured line of each element, which no shift depends on: O 1s at 539.9 eV in H2O gas (as given by Ozaki et al., 2016); C 1s at 290.84 eV in CH4 gas (as given by Wang and Chong, 2025); Si 2p3/2 at 107.1 eV in SiH4 gas (our estimate from the 107.3 eV that Ozaki et al., 2016 give for Si 2p, which we take for the doublet's centre).", "known_errors": "Our lab check was on OH, water and small molecules on oxides, half of them on TiO₂. r²SCAN missed 14 measured shifts between two lines of one element in one sample by 0.30 eV on average, or 11% of their mean size (HSE06 by 0.31 eV and PBEsol by 0.29 eV), and by 1.1 at most, and had the right sign in 14 of the 14 of 0.2 eV or more. It missed 4 distances between lines of unlike elements by 0.34 eV on average, or 0.16% (HSE06 by 0.26 eV and PBEsol by 0.53 eV), and by 0.5 at most. That met our own marks. It had no case like this one, with such a species on this sort of substrate, so these values' errors may be larger. On the molecules by which we chose the PAW files, r²SCAN's shifts differed on average from those of all-electron PySCF, whose whole core relaxes, by 0.03 eV for O (2%; 8 molecules; 0.05 eV in the final-state part alone), 0.05 eV for C (1%; 10 molecules; 0.03 eV in the final-state part alone) and 0.18 eV for Si (7%; 6 molecules; 0.11 eV in the final-state part alone). In tests on a few insulators and semiconductors, a line moved by 0.03 eV on average and 0.16 at most with the holes twice as far apart, at the same coverage (21 holes, in PBEsol); by 0.03 eV on average and 0.10 at most with a thicker slab (9 holes, in PBEsol); by 0.01 eV on average and 0.08 at most with a finer k-mesh (15 holes, in PBEsol); by 0.03 eV on average and 0.13 at most with a cutoff of 600 eV and exact projectors (9 holes, in r²SCAN). Between our thin slabs of one compound, the distance of the substrate's own lines from each other varies by up to about 0.4 eV (0.7 in SrTiO₃). No shift of a surface species from a free molecule was checked against measurements, and such a one also has the error of the face's vacuum level. The lines are for this coverage, and include the field of the species in the other cells. In three PBEsol tests outside metals, a quarter of the coverage moved a line by 0.14 to 0.37 eV, or 14 to 27% of the species' change to the vacuum level. A line also depends on its structure: bonds 0.02 Å shorter moved one molecule's Hf 4f by 0.22 eV.", "substrate": {"about": "Its own lines are of a hole on one atom near the clean slab's middle, which is only 5 Å under its outermost atoms, moved by their initial-state shifts to the mean of that element's atoms there.", "binding_energy_eV": {"Si 2p3/2": {"r²SCAN": 108.81, "HSE06": 108.85, "PBEsol": 108.57}, "O 1s": {"r²SCAN": 538.17, "HSE06": 538.16, "PBEsol": 538.18}}, "standard_deviation_of_those_atoms'_levels_in_r²SCAN_eV": {"Si": 0.18, "O": 0.16}, "electronic_permittivity_in_the_slab's_middle_in_r²SCAN": 2.3, "change_of_the_vacuum_level_from_the_clean_face's_in_r²SCAN_eV": -0.86}, "lines": [{"line": "O 1s", "atom": "O1", "which_is": "O in EtCOOH, bonded to C, and to Si of the surface", "atoms_like_it_with_itself": 1, "bond_lengths_ang": {"C": [1.28], "surface Si": [1.76]}, "height_over_the_clean_face's_outermost_heavy_atom_ang": 0.0, "binding_energy_eV": {"r²SCAN": 539.73, "HSE06": 539.74, "PBEsol": 539.71}, "shifts": [{"from": "the substrate's own line", "eV": {"r²SCAN": 1.56, "HSE06": 1.58, "PBEsol": 1.53}, "initial-state_part_in_r²SCAN_eV": 1.53, "final-state_part_in_r²SCAN_eV": 0.03}, {"from": "free EtCOOH's O bonded to C", "eV": {"r²SCAN": 1.67, "HSE06": 1.68, "PBEsol": 1.58}, "initial-state_part_in_r²SCAN_eV": 2.63, "final-state_part_in_r²SCAN_eV": -0.96}], "in_r²SCAN": {"bader_charge_without_and_with_the_hole_e": [-1.35, -0.77], "species'_gain_of_bader_electrons_with_the_hole": 0.15, "correction_for_the_hole's_images_already_included_eV": 2.32}}, {"line": "C 1s", "atom": "C2", "which_is": "C in EtCOOH, bonded to 2 O and C", "atoms_like_it_with_itself": 1, "bond_lengths_ang": {"O": [1.27, 1.28], "C": [1.48]}, "height_over_the_clean_face's_outermost_heavy_atom_ang": 0.7, "doubt": "Its energy was slow to settle, probably as electrons drifted into a level that the hole pulls down. So every functional's value may include some or all of that transfer, and a measured line may be split, or lie higher. ", "binding_energy_eV": {"r²SCAN": 295.83, "HSE06": 296.23, "PBEsol": 295.63}, "shifts": [{"from": "free EtCOOH's C bonded to 2 O and C", "eV": {"r²SCAN": 0.87, "HSE06": 1.03, "PBEsol": 0.76}, "initial-state_part_in_r²SCAN_eV": 2.19, "final-state_part_in_r²SCAN_eV": -1.32}], "in_r²SCAN": {"bader_charge_without_and_with_the_hole_e": [1.57, 0.45], "species'_gain_of_bader_electrons_with_the_hole": 0.26, "correction_for_the_hole's_images_already_included_eV": 2.32}}, {"line": "O 1s", "atom": "O3", "which_is": "O in EtCOOH, bonded to H and C", "atoms_like_it_with_itself": 1, "bond_lengths_ang": {"H": [1.09], "C": [1.27]}, "hydrogen_bonds": ["donated to O, 1.34 Å from the H"], "height_over_the_clean_face's_outermost_heavy_atom_ang": 0.5, "binding_energy_eV": {"r²SCAN": 539.85, "HSE06": 539.89, "PBEsol": 539.79}, "shifts": [{"from": "the substrate's own line", "eV": {"r²SCAN": 1.68, "HSE06": 1.73, "PBEsol": 1.62}, "initial-state_part_in_r²SCAN_eV": 1.66, "final-state_part_in_r²SCAN_eV": 0.02}, {"from": "free EtCOOH's O bonded to H and C", "eV": {"r²SCAN": -0.15, "HSE06": -0.13, "PBEsol": -0.21}, "initial-state_part_in_r²SCAN_eV": 1.18, "final-state_part_in_r²SCAN_eV": -1.33}], "in_r²SCAN": {"bader_charge_without_and_with_the_hole_e": [-1.2, -0.69], "species'_gain_of_bader_electrons_with_the_hole": 0.17, "correction_for_the_hole's_images_already_included_eV": 2.34}}, {"line": "C 1s", "atom": "C4", "which_is": "C in EtCOOH, bonded to 3 H and C", "atoms_like_it_with_itself": 1, "bond_lengths_ang": {"H": [1.09, 1.09, 1.09], "C": [1.54]}, "height_over_the_clean_face's_outermost_heavy_atom_ang": 0.5, "binding_energy_eV": {"r²SCAN": 291.39, "HSE06": 291.43, "PBEsol": 291.32}, "shifts": [{"from": "free EtCOOH's C bonded to 3 H and C", "eV": {"r²SCAN": 0.45, "HSE06": 0.47, "PBEsol": 0.37}, "initial-state_part_in_r²SCAN_eV": 1.33, "final-state_part_in_r²SCAN_eV": -0.88}], "in_r²SCAN": {"bader_charge_without_and_with_the_hole_e": [0.05, -1.08], "species'_gain_of_bader_electrons_with_the_hole": 0.07, "correction_for_the_hole's_images_already_included_eV": 2.39}}, {"line": "C 1s", "atom": "C5", "which_is": "C in EtCOOH, bonded to 2 H and 2 C", "atoms_like_it_with_itself": 1, "bond_lengths_ang": {"H": [1.09, 1.09], "C": [1.48, 1.54]}, "height_over_the_clean_face's_outermost_heavy_atom_ang": 1.5, "binding_energy_eV": {"r²SCAN": 292.05, "HSE06": 292.12, "PBEsol": 292.0}, "shifts": [{"from": "free EtCOOH's C bonded to 2 H and 2 C", "eV": {"r²SCAN": 0.62, "HSE06": 0.65, "PBEsol": 0.55}, "initial-state_part_in_r²SCAN_eV": 1.29, "final-state_part_in_r²SCAN_eV": -0.67}], "in_r²SCAN": {"bader_charge_without_and_with_the_hole_e": [0.04, -1.06], "species'_gain_of_bader_electrons_with_the_hole": 0.1, "correction_for_the_hole's_images_already_included_eV": 2.46}}, {"line": "Si 2p3/2", "atom": "Si6", "which_is": "surface Si bonded to 4 O, and to O of the species", "atoms_like_it_with_itself": 1, "bond_lengths_ang": {"O": [1.69, 1.71, 1.71, 1.84], "species O": [1.76]}, "height_over_the_clean_face's_outermost_heavy_atom_ang": -1.5, "binding_energy_eV": {"r²SCAN": 109.61, "HSE06": 109.69, "PBEsol": 109.33}, "shifts": [{"from": "the substrate's own line", "eV": {"r²SCAN": 0.8, "HSE06": 0.84, "PBEsol": 0.76}, "initial-state_part_in_r²SCAN_eV": 1.0, "final-state_part_in_r²SCAN_eV": -0.2}], "in_r²SCAN": {"bader_charge_without_and_with_the_hole_e": [3.23, 3.37], "correction_for_the_hole's_images_already_included_eV": 2.18}}], "agreement_of_the_functionals": {"shifts_whose_sign_they_agree_on": 8, "shifts_whose_sign_they_disagree_on": 0, "their_mean_span": "0.11 eV, or 11% of the shifts' mean size"}, "clean_face's_top_atoms'_binding_energies_in_r²SCAN_eV": ["O bonded to H and Si, 0.3 Å deep: 538.64", "Si bonded to 4 O, 1.1 Å deep: 109.34", "O bonded to 2 Si, 1.6 Å deep: 537.91"], "structure": {"about": "In Å, with z along the outward normal. The atoms with lines are numbered, and the rest of the species and the slab's nearest atoms follow.", "cell_ang": [[12.048, 0.0, 0.0], [-0.184, 12.041, 0.0], [0.0, 0.0, 22.0]], "atoms": ["O1 0.00 0.00 0.00", "C2 0.57 0.97 0.60", "O3 0.21 2.18 0.48", "C4 2.94 0.35 0.45", "C5 1.78 0.66 1.41", "Si6 -0.85 0.07 -1.54", "H 3.84 0.11 1.02", "H 2.70 -0.50 -0.19", "H 3.15 1.21 -0.19", "H 1.56 -0.22 2.02", "H 2.01 1.50 2.05", "H -0.66 2.16 -0.19", "O -1.63 1.63 -0.95", "O 0.06 1.12 -2.49", "O 0.04 -1.28 -2.07", "O -2.39 -0.67 -1.41", "Si -2.99 2.43 -1.34", "O -2.67 3.93 -0.72", "O -2.25 0.63 -3.96", "O 4.39 -2.84 -1.06", "Si 0.16 1.86 -3.91", "Si 1.24 -1.72 -3.07", "O 1.75 4.89 -0.05", "Si -4.00 -0.31 -1.62", "O 4.77 -0.75 -2.66", "O 2.26 -0.51 -3.47", "O -2.03 -1.99 -3.86", "O 2.22 -2.90 -2.51", "O -4.14 1.25 -1.07", "Si -3.00 -0.77 -4.24", "O 3.85 1.57 -3.67"]}, "run_times": ["the ground state of a slab in VASP, in PBEsol and then r²SCAN and then HSE06, with its answer to a field (106 atoms): 1,007 s on 16 vCPUs (Intel Xeon).", "a core hole of a slab in VASP, in PBEsol and then r²SCAN and then HSE06, 6 runs (106 atoms): 523 to 650 s each on 16 vCPUs (AMD EPYC, Intel Xeon)."]}